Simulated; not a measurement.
{"what": "Decomposition of cyclo[C(CH2CH3)CH2CH2CH2CH2CH] in the gas", "formula": "C8H14", "about": "The first step by which one uncharged molecule falls into two, in the gas, which competes with atomic layer deposition. Routes of several steps, chains of radicals, reactions between molecules and those on surfaces weren't searched, and any of them can be far faster. The molecule is a precursor, a co-reactant or a possible by-product of a cycle that deposits a conductor, and may never have been made. Formulas show which atoms are joined, and no multiple bonds.", "method": {"program": "The DFT code, in Gaussian basis sets, with all electrons and scalar relativity (X2C), but for the values that are marked as in plane waves.", "search": "The learned potential OrbMol-v2 searched each species' shapes, conformers and spins. It also ranked the breaking of every bond outside a ring, and the usual eliminations, in which an atom or group moves through a ring of up to six to another that then leaves. It sought the saddles of up to six with low products. DFT followed the loss of each ligand from a metal, and what the potential found likeliest of the rest. Retro-ene steps, those that break two bonds of a ring, and most within one alkyl group weren't searched.", "structures": "The lowest few forms of each low spin, and the saddles, were relaxed in PBE0-D3(BJ), which also gave the harmonic vibrations. That used x2c-TZVPPall on C and H, and the energies' basis on other atoms.", "energies": "Single points on those structures, each with a search for lower electronic states, in x2c-TZVPPall (quadruple zeta from K on) with added diffuse functions, and with no counterpoise correction. Open shells are unrestricted, and so is a singlet where that lowers it. Each species has the spin that is lowest in ωB97M-V, which is the main method, and a saddle has the molecule's. ωB97M(2) is a double hybrid, which can fail badly for a partly filled d shell.", "CCSD(T)": "On restricted Hartree–Fock orbitals, in x2c-TZVPPall, plus MP2's change on going to x2c-QZVPPall with added diffuse functions. Hf to Hg instead have cc-pwCVTZ-PP and cc-pwCVQZ-PP, with core potentials. The valence is correlated, with any shells just under it. It isn't extrapolated to a complete basis.", "plane_waves": "Four functionals that are used on metals' surfaces are shown for comparison, and enter no rate. They are PAW single points on the same structures and spins, with 10 Å or more between periodic images, and cutoffs centred on 510 or 570 eV. RPBE has no dispersion, and optB88-vdW is close kin to rev-vdW-DF2, so their agreement shows little.", "thermal_terms": "An ideal gas of rigid rotors with unscaled harmonic vibrations, in one conformer. The entropy of modes under about 100 cm⁻¹ is damped by Grimme's formula. All the methods share these terms, and the spin–orbit shift.", "charges_and_bond_orders": "Intrinsic charges come from the DFT code's own form of intrinsic atomic orbitals, and bond orders are Wiberg–Mayer indices in similar orbitals.", "rates": "A channel with a saddle has transition-state theory's rate, with no tunnelling. One without is a rough ceiling, as no path was calculated: the equilibrium constant, times the rate at which its products would rejoin at every collision of hard spheres 5 Å across. That ceiling and kT/h cap every channel. A barrier to rejoining, a change of spin or the need to line up can make the real rate lower by powers of ten. Each is then slowed to 100 Pa of N2 by Lindemann and Hinshelwood's formula, with strong collisions and harmonic states. They're forward rates alone, and an error of 10 kJ/mol changes one 8-fold at 300 °C. The shared entropies' error can be tenfold too, and isn't in the spread."}, "check_against_measurements": "On 36 measured main-group bond enthalpies (nearly all to H, halogens or alkyls, and none of them to Ga or In), ωB97M-V is off by a mean of 10 kJ/mol (3.1%), and passes the marks that were set beforehand. A check on 9 measured activation energies (of β-hydride elimination from alkyls of B, Al and Ga, and of the decay of SiH4, Si2H6 and GeH4) missed its marks, as only 5 gave a saddle in PBE0. With ωB97M-V added for such saddles, 9 of the same cases give one, and ωB97M-V is off by a mean of 10 kJ/mol (6.3%), and most on Si2H6, whose saddle lies under its products. Its changes between like molecules are 83% off, and too few are clear for a verdict. Against 5 measured rates of silanes' and aluminium alkyls' eliminations at high pressure, the rates were off by a mean factor of 18.1 in ωB97M-V, 19.8 in PBE0-D3(BJ) and 86.0 in r²SCAN-D4. As free-energy barriers, in ωB97M-V, 8 differences between them of over 0.2 eV (0.68 on average) were 29% off, and 100% had the right sign. So ωB97M-V missed our pass mark (tenfold, with differences under 50% off and 85% right in sign). No transition metal's rate was checked, nor the slowing at low pressure.", "searched": {"starts_of_the_molecule": 24, "channels_ranked_by_the_learned_potential": 15, "saddles_sought": 6, "saddles_that_it_found": 4}, "doubts": ["A molecule with a ring or a multiple bond often falls apart fastest by a shift of hydrogen, a retro-ene step or its ring's opening, which the total lacks.", "Some of these results are doubtful; see the notes after them."], "channels": [{"reaction": "cyclo[C(CH2CH3)CH2CH2CH2CH2CH] → cyclo[C(CH2)CH2CH2CH2CH2CH] + CH3", "how": "a covalent bond breaks", "products_less_the_molecule": {"enthalpy_at_298_K_kJ_per_mol": {"ωB97M-V": 317.3, "PBE0-D3(BJ)": 304.6, "r²SCAN-D4": 275.0, "ωB97M(2)": 323.1, "CCSD(T)": 314.3}, "agreement": "They agree on its sign, and span 48 kJ/mol, or 15% of ωB97M-V's.", "the_same_in_plane_waves": {"rev-vdW-DF2": 303.0, "r²SCAN+rVV10": 276.8, "optB88-vdW": 295.0, "RPBE": 268.4}, "PBE0-D3(BJ)_entropy_at_298_K_and_1_bar_J_per_mol_K": 169}, "ceiling_on_the_forward_rate_at_300_°C": {"log10_per_s_in_100_Pa_of_N2": {"ωB97M-V": -9.9, "PBE0-D3(BJ)": -8.7, "r²SCAN-D4": -6.0, "ωB97M(2)": -10.4, "CCSD(T)": -9.6}, "in_ωB97M-V": {"at_high_pressure": {"log10_per_s": -9.9, "Arrhenius_energy_kJ_per_mol": 320, "log10_of_the_prefactor_per_s": 19.2}, "log10_of_the_share_of_10_Pa_of_this_reactant_that_this_step_alone_would_split_at_equilibrium": -7.9}}}, {"reaction": "cyclo[C(CH2CH3)CH2CH2CH2CH2CH] → cyclo[C(CH2CH3)CHCH2CH2CHCH] + H2", "how": "H moves from C to H through a ring of 6 atoms, and the bond between that H and C breaks", "products_less_the_molecule": {"enthalpy_at_298_K_kJ_per_mol": {"ωB97M-V": 118.3, "PBE0-D3(BJ)": 126.6, "r²SCAN-D4": 114.4, "ωB97M(2)": 118.0, "CCSD(T)": 112.3}, "agreement": "They agree on its sign, and span 14 kJ/mol, or 12% of ωB97M-V's.", "the_same_in_plane_waves": {"rev-vdW-DF2": 98.7, "r²SCAN+rVV10": 115.6, "optB88-vdW": 95.2, "RPBE": 88.6}, "PBE0-D3(BJ)_entropy_at_298_K_and_1_bar_J_per_mol_K": 127}, "saddle": {"notes": "It's the lowest of 24 tries with the learned potential, refined in PBE0-D3(BJ). Only the potential's own saddle, which lies close by, was followed downhill to both sides.", "over_the_molecule": {"enthalpy_at_298_K_kJ_per_mol": {"ωB97M-V": 263.3, "PBE0-D3(BJ)": 246.6, "r²SCAN-D4": 232.6, "ωB97M(2)": 264.0, "CCSD(T)": 260.3}, "agreement": "They agree on its sign, and span 31 kJ/mol, or 12% of ωB97M-V's.", "the_same_in_plane_waves": {"rev-vdW-DF2": 216.9, "r²SCAN+rVV10": 233.8, "optB88-vdW": 220.2, "RPBE": 223.5}, "PBE0-D3(BJ)_entropy_at_298_K_and_1_bar_J_per_mol_K": -2}, "in_PBE0-D3(BJ)": {"imaginary_wavenumber_cm⁻¹": 1041, "breaking": [{"bond": "C–H", "length_Å": 1.638, "PBE0_order": 0.3}, {"bond": "C–H", "length_Å": 1.624, "PBE0_order": 0.31}], "forming": [{"bond": "H–H", "length_Å": 0.907, "PBE0_order": 0.59}], "atoms_Å": "C 0.000 0.000 0.000; H -0.943 -0.009 0.551; H 0.227 1.034 -0.268; H -0.143 -0.558 -0.928; C 1.130 -0.605 0.827; H 0.864 -1.627 1.113; H 1.242 -0.037 1.755; C 2.435 -0.605 0.090; C 2.902 -1.749 -0.565; H 2.346 -2.676 -0.472; C 4.222 -1.767 -0.979; H 4.817 -1.289 0.470; H 4.679 -2.711 -1.256; C 4.826 -0.525 -1.583; H 5.915 -0.588 -1.558; H 4.540 -0.490 -2.638; C 4.321 0.750 -0.869; H 5.154 1.337 -0.478; H 3.802 1.389 -1.588; C 3.360 0.418 0.245; H 4.506 -0.542 0.878; H 3.134 1.223 0.939"}}, "forward_rate_at_300_°C": {"log10_per_s_in_100_Pa_of_N2": {"ωB97M-V": -11.1, "PBE0-D3(BJ)": -9.6, "r²SCAN-D4": -8.3, "ωB97M(2)": -11.2, "CCSD(T)": -10.8}, "in_ωB97M-V": {"at_high_pressure": {"log10_per_s": -11.1, "Arrhenius_energy_kJ_per_mol": 267, "log10_of_the_prefactor_per_s": 13.2}, "log10_of_the_share_of_10_Pa_of_this_reactant_that_this_step_alone_would_split_at_equilibrium": -0.2}}}, {"reaction": "cyclo[C(CH2CH3)CH2CH2CH2CH2CH] → cyclo[C(CH2CH3)CH2CH2CH2CHCH] + H", "how": "a covalent bond breaks", "products_less_the_molecule": {"enthalpy_at_298_K_kJ_per_mol": {"ωB97M-V": 347.6, "PBE0-D3(BJ)": 329.0, "r²SCAN-D4": 319.6, "ωB97M(2)": 351.5, "CCSD(T)": 349.1}, "agreement": "They agree on its sign, and span 32 kJ/mol, or 9% of ωB97M-V's.", "the_same_in_plane_waves": {"rev-vdW-DF2": 335.8, "r²SCAN+rVV10": 320.0, "optB88-vdW": 332.1, "RPBE": 312.2}, "PBE0-D3(BJ)_entropy_at_298_K_and_1_bar_J_per_mol_K": 122}, "ceiling_on_the_forward_rate_at_300_°C": {"log10_per_s_in_100_Pa_of_N2": {"ωB97M-V": -14.6, "PBE0-D3(BJ)": -12.9, "r²SCAN-D4": -12.1, "ωB97M(2)": -15.0, "CCSD(T)": -14.8}, "in_ωB97M-V": {"at_high_pressure": {"log10_per_s": -14.6, "Arrhenius_energy_kJ_per_mol": 349, "log10_of_the_prefactor_per_s": 17.2}, "log10_of_the_share_of_10_Pa_of_this_reactant_that_this_step_alone_would_split_at_equilibrium": -10.6}}}, {"reaction": "cyclo[C(CH2CH3)CH2CH2CH2CH2CH] → cyclo[C(CHCH2)CH2CH2CH2CH2CH] + H2", "how": "an elimination", "products_less_the_molecule": {"enthalpy_at_298_K_kJ_per_mol": {"ωB97M-V": 118.2, "PBE0-D3(BJ)": 124.9, "r²SCAN-D4": 111.2, "ωB97M(2)": 117.4, "CCSD(T)": 111.1}, "agreement": "They agree on its sign, and span 14 kJ/mol, or 12% of ωB97M-V's.", "the_same_in_plane_waves": {"rev-vdW-DF2": 97.0, "r²SCAN+rVV10": 112.2, "optB88-vdW": 93.4, "RPBE": 90.0}, "PBE0-D3(BJ)_entropy_at_298_K_and_1_bar_J_per_mol_K": 120}, "saddle": "In 48 tries the learned potential found no saddle that joins these, which doesn't show that there is none. It has no rate."}], "these_channels_together": {"conditions": "10 Pa of the vapour in 100 Pa of N2. In ωB97M-V at 300 °C the fastest is cyclo[C(CH2CH3)CH2CH2CH2CH2CH] → cyclo[C(CH2)CH2CH2CH2CH2CH] + CH3, which has only a ceiling. It's for single molecules, with no oligomer counted.", "fastest_of_them_at_300_°C": "the same in every method", "log10_of_the_ceiling_on_the_forward_rate_per_s": {"100 °C": {"ωB97M-V": -24.1, "PBE0-D3(BJ)": -21.8, "r²SCAN-D4": -19.4, "ωB97M(2)": -24.2, "CCSD(T)": -23.7}, "200 °C": {"ωB97M-V": -15.8, "PBE0-D3(BJ)": -14.2, "r²SCAN-D4": -11.4, "ωB97M(2)": -16.2, "CCSD(T)": -15.5}, "300 °C": {"ωB97M-V": -9.9, "PBE0-D3(BJ)": -8.7, "r²SCAN-D4": -6.0, "ωB97M(2)": -10.3, "CCSD(T)": -9.6}, "400 °C": {"ωB97M-V": -5.6, "PBE0-D3(BJ)": -4.6, "r²SCAN-D4": -2.3, "ωB97M(2)": -6.0, "CCSD(T)": -5.3}}, "spread_across_methods_in_powers_of_ten": {"100 °C": 4.8, "200 °C": 4.8, "300 °C": 4.3, "400 °C": 3.7}, "°C_at_which_the_ceiling_on_the_forward_rate_reaches_0.01_per_s": {"ωB97M-V": 515, "PBE0-D3(BJ)": 480, "r²SCAN-D4": 410, "ωB97M(2)": 525, "CCSD(T)": 505}, "°C_at_which_cyclo[C(CH2CH3)CH2CH2CH2CH2CH] → cyclo[C(CH2)CH2CH2CH2CH2CH] + CH3_alone_would_split_1%_of_10_Pa_of_its_reactant_at_equilibrium": {"ωB97M-V": 690, "PBE0-D3(BJ)": 650, "r²SCAN-D4": 565, "ωB97M(2)": 705, "CCSD(T)": 680}}, "species": [{"species": "cyclo[C(CH2CH3)CH2CH2CH2CH2CH]", "spin_in_ωB97M-V": "singlet", "in_PBE0-D3(BJ)": {"bond_lengths_Å": {"C–H": [1.08, 1.09, 1.1], "C–C": [1.33, 1.5, 1.52]}, "dipole_moment_D": 0.28, "highest_filled_level_eV": -6.55, "orbital_gap_eV": 6.38, "zero_point_energy_kJ_per_mol": 533.2, "entropy_at_298_K_J_per_mol_K": 371, "atoms_Å": "C 0.000 0.000 0.000; H -0.916 0.108 0.583; H -0.286 -0.094 -1.050; H 0.479 -0.934 0.300; C 0.916 1.187 0.221; H 1.129 1.291 1.293; H 0.389 2.111 -0.048; C 2.227 1.170 -0.509; C 2.588 0.208 -1.356; H 1.900 -0.606 -1.559; C 3.907 0.158 -2.063; H 4.298 -0.864 -2.033; H 3.758 0.381 -3.127; C 4.918 1.126 -1.468; H 5.291 0.722 -0.520; H 5.781 1.229 -2.130; C 4.269 2.475 -1.209; H 5.002 3.199 -0.845; H 3.876 2.870 -2.153; C 3.130 2.334 -0.212; H 3.531 2.221 0.804; H 2.532 3.252 -0.187"}}, {"species": "cyclo[C(CH2)CH2CH2CH2CH2CH]", "spin_in_ωB97M-V": "doublet", "in_PBE0-D3(BJ)": {"bond_lengths_Å": {"C–H": [1.08, 1.09, 1.1], "C–C": [1.38, 1.49, 1.51, 1.52]}, "atoms_Å": "C 0.000 0.000 0.000; H 0.267 -0.955 -0.436; H -0.340 0.781 -0.668; C 0.094 0.210 1.363; C 0.509 -0.794 2.220; H 0.741 -1.764 1.790; C 0.609 -0.655 3.698; H 1.538 -1.115 4.053; H -0.195 -1.242 4.166; C 0.517 0.792 4.164; H 0.342 0.827 5.242; H 1.471 1.296 3.981; C -0.581 1.524 3.410; H -0.705 2.539 3.796; H -1.534 1.007 3.565; C -0.259 1.568 1.925; H -1.096 1.985 1.360; H 0.587 2.245 1.760"}}, {"species": "CH3", "spin_in_ωB97M-V": "doublet", "in_PBE0-D3(BJ)": {"bond_lengths_Å": {"C–H": [1.08]}, "atoms_Å": "C 0.000 0.000 0.000; H 0.208 0.568 0.894; H -0.318 -1.029 0.076; H 0.110 0.460 -0.970"}}, {"species": "cyclo[C(CH2CH3)CH2CH2CH2CHCH]", "spin_in_ωB97M-V": "doublet", "in_PBE0-D3(BJ)": {"bond_lengths_Å": {"C–H": [1.08, 1.09, 1.1], "C–C": [1.38, 1.49, 1.5, 1.52, 1.53]}, "atoms_Å": "C 0.000 0.000 0.000; H -0.096 -0.603 0.905; H 0.980 0.480 0.013; H -0.027 -0.678 -0.855; C -1.113 1.043 -0.082; H -1.083 1.681 0.805; H -2.080 0.522 -0.061; C -1.039 1.891 -1.306; C -0.813 3.255 -1.246; H -0.713 3.715 -0.267; C -0.689 4.052 -2.367; H -0.468 5.107 -2.259; C -0.833 3.475 -3.734; H 0.161 3.246 -4.148; H -1.272 4.211 -4.415; C -1.677 2.207 -3.707; H -2.711 2.480 -3.477; H -1.682 1.728 -4.688; C -1.181 1.235 -2.644; H -1.858 0.377 -2.568; H -0.212 0.818 -2.954"}}, {"species": "H", "spin_in_ωB97M-V": "doublet"}, {"species": "cyclo[C(CH2CH3)CHCH2CH2CHCH]", "spin_in_ωB97M-V": "singlet", "in_PBE0-D3(BJ)": {"bond_lengths_Å": {"C–H": [1.08, 1.09, 1.1], "C–C": [1.33, 1.34, 1.46, 1.5, 1.52]}, "atoms_Å": "C 0.000 0.000 0.000; H 0.650 -0.873 0.086; H -0.988 -0.288 0.365; H 0.386 0.780 0.659; C -0.064 0.482 -1.445; H -0.682 1.386 -1.495; H 0.935 0.766 -1.786; C -0.630 -0.547 -2.374; C -2.038 -0.917 -2.220; H -2.674 -0.278 -1.615; C -2.531 -2.022 -2.783; H -3.568 -2.302 -2.633; C -1.636 -2.926 -3.573; H -2.209 -3.500 -4.304; H -1.189 -3.660 -2.887; C -0.534 -2.135 -4.265; H 0.223 -2.814 -4.664; H -0.953 -1.601 -5.130; C 0.087 -1.134 -3.339; H 1.121 -0.842 -3.499"}}, {"species": "H2", "spin_in_ωB97M-V": "singlet", "in_PBE0-D3(BJ)": {"bond_lengths_Å": {"H–H": [0.74]}, "atoms_Å": "H 0.000 0.000 0.000; H -0.017 0.678 -0.309"}}, {"species": "cyclo[C(CHCH2)CH2CH2CH2CH2CH]", "spin_in_ωB97M-V": "singlet", "in_PBE0-D3(BJ)": {"bond_lengths_Å": {"C–H": [1.08, 1.09, 1.1], "C–C": [1.33, 1.34, 1.46, 1.49, 1.5, 1.52]}, "atoms_Å": "C 0.000 0.000 0.000; H 0.994 -0.412 -0.115; H -0.748 -0.321 -0.715; C -0.276 0.864 0.976; H 0.520 1.152 1.659; C -1.563 1.495 1.225; C -1.682 2.382 2.223; H -0.811 2.578 2.844; C -2.929 3.135 2.543; H -3.357 2.746 3.477; H -2.680 4.180 2.755; C -3.955 3.047 1.424; H -4.926 3.410 1.769; H -3.647 3.697 0.599; C -4.059 1.618 0.918; H -4.843 1.528 0.163; H -4.346 0.965 1.750; C -2.730 1.146 0.347; H -2.569 1.581 -0.648; H -2.754 0.063 0.195"}}], "relaxed_again_in_plane_waves": {"method": "From the same search, relaxed in rev-vdW-DF2 with the spin held, and with vibrations by finite differences. Its entropy is harmonic, at 1 bar, with softer modes raised to 50 cm⁻¹.", "species": [{"species": "cyclo[C(CH2CH3)CH2CH2CH2CH2CH]", "in_rev-vdW-DF2": {"spin": "singlet", "entropy_at_298_K_J_per_mol_K": 374, "wavenumbers_cm⁻¹_(imaginary_as_negative)": "68 108 196 218 272 318 366 413 453 531 620 745 764 791 824 846 902 904 925 972 1025 1039 1047 1065 1083 1123 1149 1163 1227 1240 1257 1292 1308 1321 1327 1334 1354 1360 1419 1426 1429 1438 1446 1449 1457 1670 2890 2898 2902 2914 2921 2933 2940 2943 2962 2971 2973 3009 3013 3030"}}]}, "notes_on_the_results": {"doubts": ["The total lacks cyclo[C(CH2CH3)CH2CH2CH2CH2CH] → cyclo[C(CHCH2)CH2CH2CH2CH2CH] + H2, which has no rate but may be faster."]}, "run_times": ["search over shapes, conformers and spins, with the learned potential OrbMol-v2, 7 runs (2 to 22 atoms): 13 to 60 s each on 4 vCPUs (AMD EPYC, Intel Xeon).", "rev-vdW-DF2 relaxations and vibrations in plane waves, in the DFT code (22 atoms): 1,752 s on 8 vCPUs (AMD EPYC).", "single points in four functionals in plane waves, in the DFT code, 10 runs (1 to 22 atoms): 44 to 298 s each on 8 vCPUs (AMD EPYC).", "PBE0-D3(BJ) relaxations and vibrations, in the DFT code, 5 runs (18 to 22 atoms): 78 to 134 s each on 8 vCPUs (AMD EPYC).", "single points in four functionals, with PBE0's charges and bond orders, in the DFT code, 6 runs (18 to 22 atoms): 50 to 121 s each on 8 vCPUs (AMD EPYC).", "survey of the ways to fall apart, with the learned potential OrbMol-v2 (22 atoms): 53 s on 4 vCPUs (AMD EPYC).", "CCSD(T) in a triple-zeta basis, and MP2 in a quadruple-zeta one, in the DFT code, 5 runs (18 to 22 atoms): 260 to 742 s each on 16 vCPUs (AMD EPYC).", "PBE0-D3(BJ) relaxations and vibrations, in the DFT code, 3 runs (1 to 4 atoms): 3 to 8 s each on 4 vCPUs (AMD EPYC).", "single points in four functionals, with PBE0's charges and bond orders, in the DFT code, 3 runs (1 to 4 atoms): 4 to 8 s each on 4 vCPUs (AMD EPYC).", "CCSD(T) in a triple-zeta basis, and MP2 in a quadruple-zeta one, in the DFT code, 3 runs (1 to 4 atoms): 2 to 4 s each on 4 vCPUs (AMD EPYC).", "CCSD(T) in a triple-zeta basis, and MP2 in a quadruple-zeta one, in the DFT code, in which at least one calculation stopped for want of memory (21 atoms): 160 s on 16 vCPUs (AMD EPYC).", "CCSD(T) in a triple-zeta basis, and MP2 in a quadruple-zeta one, in the DFT code (21 atoms): 1,261 s on 32 vCPUs (AMD EPYC).", "search for a saddle point, with the learned potential OrbMol-v2, 6 runs (22 atoms): 175 to 755 s each on 4 vCPUs (AMD EPYC).", "PBE0-D3(BJ) saddle search and vibrations, in the DFT code (22 atoms): 78 s on 8 vCPUs (AMD EPYC)."]}